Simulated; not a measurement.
{"formula": "Dy2O2S", "space_group": "P-3m1", "property": "vacancy", "of": {"defect": "O vacancy", "charge": 0}, "method": {"name": "r²SCAN supercell, relaxed in a fixed cell", "program": "our DFT code", "known_error": "In 25 pure metals the vacancy's energy was 0.3 eV from the measured one on average and up to 1.1 eV off, and O's in twelve oxides 0.8 eV and up to 1.9; no alloy or metallic compound was checked, and of magnetic compounds only two oxides, whose O vacancies were 0.3 and 0.9 eV too high."}, "notes": ["It is in a supercell of 60 atoms that repeats every 10.0 Å.", "The 4f electrons of Dy are held in the core, so a vacancy's electrons or holes can't change their number here. If they do in the real crystal, the vacancy takes less energy.", "In the compound the chemical potential of O is at most its element's, and wherever it is lower, the vacancy costs less by as much.", "Only the neutral defect was calculated, though in a crystal with a gap a charged one may cost less.", "The remaining notes are on the crystal's structure and ground state.", "Dy is calculated as trivalent, with its 4f electrons held in the core, so their moment and levels are left out. Its PAW file is pslibrary's, regenerated with an added f projector that was set by agreement with VASP.", "The gap in r²SCAN is usually too narrow, but the 4f levels that are left out, above all Pr's and Tb's, can really lie inside a wide gap, and make the real one narrower still."], "caution": "The crystal's structure or ground state is in some doubt; see the notes after the results.", "values": {"formation_energy_with_its_atom_put_in_its_element_eV": 6.84, "the_same_with_no_atom_moved_eV": 6.95, "element_as": "O₂ molecules", "change_of_net_moment_without_4f_moments_muB": 0.0}, "structure": {"cell": {"a": 3.786, "c": 6.583}, "sites": [["Dy", "2d", "1/3", "2/3", 0.283], ["O", "2d", "1/3", "2/3", 0.6289], ["S", "1a", 0, 0, 0]], "relaxed_in": "r²SCAN", "starting_structure": "a calculated one from the Materials Project"}, "ground_state": {"method": "r²SCAN", "program": "our DFT code", "energy_above_hull_meV_per_atom": 0, "magnetic_order_without_4f_moments": "none"}, "notes_on_the_results": {"notes": ["Relaxing moves the nearest atoms: 4 Dy by 0.05 Å outwards on average.", "The crystal's gap in r²SCAN is 3.38 eV, and the vacancy leaves 2.0 electrons in it, about 2.2 eV above the valence band.", "A learned potential (PET-OMat) gave DFT its first guess, and found no other low minimum by pushing the atoms around this vacancy.", "The remaining notes are on the crystal's structure and ground state.", "Learned potentials relaxed some other structures of this formula and put them higher, and DFT didn't calculate them, so one may still be lower."]}, "run_times": {"this_property": ["The learned potential PET-OMat, relaxations of a supercell with a vacancy (59 atoms, 1 defect position): 23 s on 16 vCPUs (AMD EPYC).", "Our DFT code, r²SCAN relaxation in a fixed cell, 2 runs (9 k-points, 4 steps): 16 s (59 atoms) and 17 s (60 atoms) on 16 vCPUs (AMD EPYC).", "Our DFT code, r²SCAN single point, 3 runs (59 atoms): from 20 s (9 k-points, spin-polarised) to 28 s (3×3×3 k-mesh) on 16 vCPUs (AMD EPYC), summing to 69 s.", "Our DFT code, r²SCAN single point, 3 runs: from 5 s (5 atoms, 108 k-points) to 40 s (59 atoms, 9 k-points) on 4 vCPUs (AMD EPYC), summing to 52 s.", "Together these used 37 vCPU-minutes.", "Its runs, timed or not, include those on the perfect crystal, but not any shared ones behind its element's energy."]}}